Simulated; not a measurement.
{"formula": "Y3Al5O12", "space_group": "Ia-3d", "property": "the elastic constants, and the bulk, shear and Young's moduli", "method": {"name": "small strains, starting from the crystal as relaxed in r²SCAN+D3", "program": "our DFT code", "run_in": "r²SCAN+D3", "as_run": ["Our DFT code strained the relaxed crystal, in r²SCAN+D3."], "in_general": "The cell is strained slightly along each independent direction, its atoms are relaxed, and the elastic constants are read from the stresses, in the ground state's own method and magnetic order. The moduli are Hill's means for a dense polycrystal at 0 K. They say how a perfect crystal gives at first, and nothing of when it yields or breaks. Our DFT code, VASP or ABINIT gives the forces and stresses, and our own scripts fit the constants to them. Outside our DFT code they also relax the atoms, and they correct VASP's stress for its cutoff."}, "notes": ["Our DFT code strained the relaxed crystal, in r²SCAN+D3."], "values": {"bulk_modulus_in_GPa": 191, "shear_modulus_in_GPa": 115, "Young's_modulus_in_GPa": 287}, "structure": {"cell": {"a": 11.976}, "sites": [["Y", "24c", 0.125, 0, 0.25], ["Al", "16a", 0, 0, 0], ["Al", "24d", 0.375, 0, 0.25], ["O", "96h", 0.0308, 0.0506, 0.6489]], "relaxed_in": "r²SCAN+D3", "starting_structure": "a measured one from the Crystallography Open Database"}, "notes_on_the_results": {"notes": ["Elastic constants in GPa (atoms relaxed under strains of about 1%): C₁₁ = 343, C₁₂ = 115, C₄₄ = 116.", "A polycrystal, by Hill's mean: bulk modulus 191 GPa, shear modulus 115 GPa, Young's modulus 287 GPa, Poisson's ratio 0.25."]}, "run_times": {"this_calculation": ["Our DFT code, r²SCAN+D3 relaxation in a fixed cell for the elastic constants, 2 runs (80 atoms, 3×3×3 k-mesh, 5 steps): 35 to 48 s each on 16 vCPUs (AMD EPYC)."]}}